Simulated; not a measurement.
{"what": "the B 1s, O 1s and Si 2p XPS lines at a defect", "defect": "a dangling bond on Si, backed by two O and one Si", "passivant": "B in place of the Si", "place": "1.4 Å into the amorphous SiO₂ from interface 1, Si(110) under SiO₂", "stack": "SiO₂ on Si(110)", "series": ["XPS lines: one dangling bond's passivants (at H123, a dangling bond on Si, backed by two O and one Si) in a stack of SiO₂ on Si(110), by the passivant", "XPS lines: B in place of the Si on the dangling bonds in a stack of SiO₂ on Si(110)", "XPS lines: B in place of the X (X is the site's own atom), at the dangling bond that H123 leaves in a stack of SiO₂ on Si(110), and in stacks of the same bonding, by the channel's share of Ge"], "model": "The clean cell has 231 atoms and is 10.9 × 11.5 Å in the plane. It repeats 19 Å of Si and 12 Å of amorphous SiO₂, with no vacuum. In the plane the Si has r²SCAN's lattice constant (a = 5.444 Å). The film is one small, fully bonded network of about 2.3 g/cm³, which stands in for the glass. The channel's atoms with one, two and three bonds to O number 10, 1 and 0 at interface 1, and 10, 0 and 0 at interface 2. The cell is one of 48 networks that were annealed by switching bonds under a model of springs, with six H atoms on chosen sorts of site. The learned potential PET-MAD relaxed the lowest, and r²SCAN chose among eight for a low energy, a clean gap, a small field in the channel and a usual density. The cell was aged until 47 anneals and pushes with PET-MAD proposed nothing that r²SCAN put 0.01 eV lower. r²SCAN then relaxed its atoms and its period. A real interface has many local structures, and this is only one.", "method": "XPS binding energies by ΔSCF in VASP 6.6.1, with plane waves to 420 eV and PAW potentials, in the screened hybrid HSE06, the meta-GGA r²SCAN and the GGA PBEsol, each self-consistent. A binding energy is the total energy with one core electron taken from one atom, less the ground state's, with the atoms held. The valence electrons relax about the hole. The hole is spherical and has no spin, and the other core electrons are frozen, so there are no multiplets, spin–orbit splittings, satellites or widths. The structures were relaxed beforehand in our DFT code's HSE06. The runs have the one k-point (¼, ¼, ¼). The electron leaves the cell, and the hole's periodic images are removed by this study's own solution of Komsa and Pasquarello's model, with the layers' calculated optical permittivities. That leaves a lone hole at its nearest interface, with the thick layer on each side going on for ever, and with any layer of under 8.5 Å between them as it is. No layer has free carriers. The defect has the lowest form that a search found near its site, from starts that were built by rule or proposed by learned potentials. It's named as it was built, and its bonds show what it became. Only a few of the added and near atoms have a hole. Most near ones were picked for a bond to an added atom or for the largest change of their potential in our DFT code, so they aren't typical. Each charge has the spin that a search for lower electronic states found in our DFT code, and keeps it with the hole. Of the charges that stayed at the defect, those given are up to three that HSE06 has lowest as the Fermi level crosses the gap of Si, with the one at its top, and the neutral one of a bare O vacancy. None under −4 was tried, and those over +4 only for some impurities and added protons. The defect's own images are removed by that model too, with static permittivities, and its cell is lined up with the clean stack at the far atoms. The PAW files are B_GW, H, O and Si_GW. VASP's warning from BRMIX comes once, as a charged cell's run starts from neutral atoms' densities, and is harmless there. Where mixing didn't settle, a run went on by direct minimisation, and any error from FEXCP is that first try's.", "known_errors": "Against measurements, this study's HSE06 values (r²SCAN's at metals) were off on average by 0.32 eV (28.4%) in 55 shifts of atoms at interfaces or defects (with the right sign in 50 of the 51 of 0.3 eV or more), 0.33 eV (12.1%) in 16 shifts between layers (with the right sign in 16 of the 16 of 0.3 eV or more) and 0.42 eV (42% of a typical shift of 1 eV) in 38 lines counted from another element's or from a metal's Fermi level. Our marks are 25% with nine right signs in ten for each of the first two groups, and 0.5 eV for the third. By those, the first misses. Without GeO₂'s values, whose miss led us to change Ge's PAW file, the first group was 0.29 eV (26.6%) off, and the first misses. 49 more measured values have no calculated one. A measured peak's assignment to a bonding is itself often inferred, and some were measured on another shell, as Ga's and Ge's 3d. Of the shifts in the first two groups, O's 12 were 0.50 eV (32.1%) off; Si's 36 were 0.20 eV (10.8%) off. As a test of the frozen core, HSE06's shifts between gas molecules were set against all-electron ΔSCF in PySCF: B 1s was, in one shift, 0.33 eV (7%) too large; O 1s was, on average over 15 shifts, 0.02 eV (1%) off; Si 2p was, on average over 5 shifts, 0.26 eV (12%) too large. In r²SCAN, a cell of twice the area moved six shifts in three clean stacks by up to 0.04 eV (4% of a shift of 1 eV), and a 4 × 4 mesh of k-points by up to 0.01. A shift between two layers includes this model's interface dipole. Its error can only be judged from the band offsets, which have the functional's own error too. In our DFT code's HSE06 its barrier for holes from Si into amorphous SiO₂, as a mean over its interfaces, is 0.91 eV (20%) under the median of 4 laboratories' measurements. Over this study's defects the size checks average 0.02, 0.03 and 0.07 eV at charges 0, ±1 and ±2 (about 9, 3 and 6% of the initial-state changes), though far-reaching forms have none. At ±3 and ±4, where few have one, the correction for the defect's images averages 0.4 eV (25%). No higher charge has one, so those are the least sure. ", "notes": ["No value is given where the far atoms' levels don't move as a lone hole would move them, so that its images can't be removed. That is so in PBEsol for B232 in charge 0."], "conventions": "A shift is positive where the binding energy is higher, and counts from a layer's mean line in the clean stack: O 1s from that of the amorphous SiO₂ and Si 2p from that of the Si. A mean line is that of the layer's regular inner atoms, with their mean initial state and the mean screening of up to three of them. A shift's initial-state part is that of the core's Kohn–Sham level in the ground state, and its final-state part is the rest, which comes from how the hole is screened. Each binding energy is calculated as a difference from the same line in a gas, and put on an absolute scale by the measured B 1s at 202.85 eV in BF₃ (as given in Beach, Lawrence Berkeley Laboratory report LBL-19459, 1985), O 1s at 539.9 eV in H₂O (as given in Huang, J. Chem. Theory Comput., 20, 7990, 2024) and Si 2p at 107.3 eV in SiH₄ (as given in Ozaki, arXiv:1607.05544, 2016). A shift uses no measured value. The valence edge of Si is its bulk's, at the layer's middle in the clean stack, in each functional's own bands, and a crystal's includes spin–orbit coupling. Its distance from this cell's last filled level is our DFT code's, with r²SCAN's for PBEsol. A measurement from the Fermi level is higher by that level's height over the edge. An IAO charge is an atom's charge in our DFT code's intrinsic atomic orbitals, in HSE06, without the hole. Atoms keep their numbers in the clean stack. A depth counts from the plane that divides two layers, which an interface's own atoms can lie on either side of. Both interfaces are Si(110) under SiO₂. Added atoms follow the last. A change is an atom's binding energy with the defect, less its own in the clean stack. Places in Å count from the defect's centre, with z across the layers.", "mean_lines_of_the_clean_stack": [{"line": "Si 2p", "layer": "Si", "inner_atoms": 72, "of_which_a_hole_counts_in_the_mean": 1, "shift_eV": "the zero", "Si 2p binding energy from the valence edge of Si, eV": {"HSE06": 99.14, "r²SCAN": 99.28, "PBEsol": 99.59}, "standard_deviation_of_their_initial_state_shifts_in_PBEsol_eV": 0.04, "slope_of_the_layer's_initial_state_shifts_along_z_in_PBEsol_eV_per_nm": 0.02, "part of the line that is screening by the other layers, in the continuum model, eV": 0.02}, {"line": "Si 2p", "layer": "amorphous SiO₂", "inner_atoms": 17, "of_which_a_hole_counts_in_the_mean": 3, "shift_eV": {"HSE06": 3.9, "r²SCAN": 4.02, "PBEsol": 3.65}, "Si 2p binding energy from the valence edge of Si, eV": {"HSE06": 103.04, "r²SCAN": 103.3, "PBEsol": 103.24}, "standard_deviation_of_their_initial_state_shifts_in_PBEsol_eV": 0.13, "slope_of_the_layer's_initial_state_shifts_along_z_in_PBEsol_eV_per_nm": 0.04, "part of the line that is screening by the other layers, in the continuum model, eV": -0.26}, {"line": "O 1s", "layer": "amorphous SiO₂", "inner_atoms": 34, "of_which_a_hole_counts_in_the_mean": 3, "shift_eV": "the zero", "O 1s binding energy from the valence edge of Si, eV": {"HSE06": 532.06, "r²SCAN": 532.38, "PBEsol": 532.55}, "standard_deviation_of_their_initial_state_shifts_in_PBEsol_eV": 0.11, "slope_of_the_layer's_initial_state_shifts_along_z_in_PBEsol_eV_per_nm": 0.04, "part of the line that is screening by the other layers, in the continuum model, eV": -0.22}], "the_same_atoms_in_the_clean_stack": [{"atom": "O228", "place": "1.8 Å into the amorphous SiO₂ from interface 1", "bonds_angstrom": {"Si154": 1.611, "Si122": 1.619}, "bond_angles_degrees": [150], "iao_charge": -0.92, "O 1s shift, eV": {"HSE06": -0.71, "r²SCAN": -0.7, "PBEsol": -0.7}, "parts_of_PBEsol's_shift_eV": {"initial_state": -0.09, "final_state": -0.61}}, {"atom": "Si113", "place": "0.9 Å into the Si from interface 1", "bonds_angstrom": {"Si122": 2.337, "Si117": 2.349, "Si118": 2.366, "Si105": 2.386}, "iao_charge": -0.22, "Si 2p shift, eV": {"HSE06": -0.2, "r²SCAN": -0.2, "PBEsol": -0.2}, "parts_of_PBEsol's_shift_eV": {"initial_state": -0.37, "final_state": 0.17}}], "with_the_defect": [{"charge": "0", "net_spin_moment_mu_B": 0, "Fermi levels at which our DFT code's HSE06 has it lowest of the charges that stayed at the defect, in eV over the valence edge of Si where that layer comes nearest, in a gap of 1.13 eV": [0.0, 1.13], "place": "1.0 Å into the amorphous SiO₂ from interface 1", "new_bonds_angstrom": {"Si113–B232": 2.07, "O189–B232": 1.36, "O228–B232": 1.36}, "atoms_with_a_hole": [{"atom": "B232", "which": "added", "place": "1.0 Å into the amorphous SiO₂ from interface 1", "bonds_angstrom": {"O228": 1.356, "O189": 1.359, "Si113": 2.074}, "bond_angles_degrees": [118, 120, 121], "iao_charge": 0.42, "B 1s binding energy from the valence edge of Si, eV": {"HSE06": 191.04, "r²SCAN": 191.2}}, {"atom": "O228", "which": "bonded to the added B", "place": "1.7 Å into the amorphous SiO₂ from interface 1", "bonds_angstrom": {"B232": 1.356, "Si154": 1.632}, "bond_angles_degrees": [141], "iao_charge": -0.67, "O 1s shift, eV": {"HSE06": -0.35, "r²SCAN": -0.37, "PBEsol": -0.35}, "parts_of_PBEsol's_shift_eV": {"initial_state": 0.33, "final_state": -0.68}, "change_eV": {"HSE06": 0.36, "r²SCAN": 0.33, "PBEsol": 0.36}, "parts_of_PBEsol's_change_eV": {"initial_state": 0.42, "final_state": -0.06}}, {"atom": "Si113", "which": "bonded to the added B", "place": "0.8 Å into the Si from interface 1", "bonds_angstrom": {"B232": 2.074, "Si117": 2.359, "Si118": 2.37, "Si105": 2.404}, "iao_charge": -0.05, "Si 2p shift, eV": {"HSE06": -0.13, "r²SCAN": -0.13, "PBEsol": -0.14}, "parts_of_PBEsol's_shift_eV": {"initial_state": -0.35, "final_state": 0.21}, "change_eV": {"HSE06": 0.07, "r²SCAN": 0.07, "PBEsol": 0.06}, "parts_of_PBEsol's_change_eV": {"initial_state": 0.02, "final_state": 0.04}}], "near_atoms_angstrom": {"B232": [0.0, 0.0, 0.0], "O228": [0.22, 1.19, 0.62], "O189": [0.32, -1.16, 0.62], "Si113": [-0.97, 0.01, -1.83], "Si157": [1.07, -2.56, 0.24], "Si154": [0.9, 2.65, 0.36], "O226": [2.35, -2.14, -0.62], "O227": [2.29, 2.33, -0.41], "Si118": [-2.27, 1.98, -1.96], "O186": [0.13, -3.55, -0.64], "Si117": [-2.19, -1.99, -2.11], "O197": [0.02, 3.64, -0.57], "Si105": [0.45, 0.01, -3.77], "O193": [-3.16, 2.14, -0.57], "O222": [0.99, 3.39, 1.79], "O182": [1.51, -3.33, 1.58], "O205": [-3.13, -2.45, -0.83]}, "PBEsol's initial-state changes of the near atoms' lines, with no hole, eV": {"O228 1s": 0.42, "O189 1s": 0.34, "Si113 2p": 0.02, "Si157 2p": 0.16, "Si154 2p": 0.19, "O226 1s": 0.02, "O227 1s": 0.06, "Si118 2p": -0.01, "O186 1s": 0.04, "Si117 2p": 0.0, "O197 1s": 0.03, "Si105 2p": -0.01, "O193 1s": -0.01, "O222 1s": 0.15, "O182 1s": 0.09, "O205 1s": -0.01}}], "agreement_of_the_functionals_on_the_changes": {"margin": 0.1, "all methods": {"on_each_atom's_sign": {"agree": 1, "disagree": 0, "too_close_to_tell": 1}, "on_each_pair's_order": {"agree": 1, "disagree": 0}}, "r²SCAN against HSE06": {"on_each_atom's_sign": {"agree": 1, "disagree": 0, "too_close_to_tell": 1}, "on_each_pair's_order": {"agree": 1, "disagree": 0}, "mean_difference": -0.015, "mean_absolute_difference_as_percent_of_the_mean_size": 7.0, "mean_absolute_difference_in_changes_between_atoms_as_percent_of_their_mean_size": 10.3}, "PBEsol against HSE06": {"on_each_atom's_sign": {"agree": 1, "disagree": 0, "too_close_to_tell": 1}, "on_each_pair's_order": {"agree": 1, "disagree": 0}, "mean_difference": -0.005, "mean_absolute_difference_as_percent_of_the_mean_size": 2.3, "mean_absolute_difference_in_changes_between_atoms_as_percent_of_their_mean_size": 3.4}}, "median minutes for one hole on 32 CPUs, with each functional starting from the last one's orbitals": {"PBEsol": 3.0, "r²SCAN": 3.9, "HSE06": 12.7}, "run_times": ["single points of the ground state in VASP, in PBEsol, then r²SCAN, then HSE06, 2 runs (230 to 231 atoms): 1,434 to 1,583 s each on 32 vCPUs (AMD EPYC, Intel Xeon).", "single points with a core hole in VASP, in PBEsol, then r²SCAN, then HSE06, 12 runs (230 to 231 atoms): 803 to 2,209 s each on 32 vCPUs (AMD EPYC, Intel Xeon)."]}